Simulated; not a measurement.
{"step": "ring-C6* → chain-C6*", "abbreviations": {"ring-C6": "a ring of bare carbon atoms, C6", "chain-C6": "a chain of bare carbon atoms, C6"}, "face": "MnP-type RhSi(011)", "about": "Part of a survey of atoms and small clusters of C, B, Si and P, some with N or O, which a precursor or co-reactant might leave in the thermal atomic layer deposition of RhSi on itself. The slab was cut from the crystal at rev-vdW-DF2's lattice (a = 5.570, b = 3.107, c = 6.393 Å), and is 7.0 Å thick, with its lowest 50% of atoms held and Si outermost. In rev-vdW-DF2 it had the lowest surface energy of 38 endings of 9 low-index faces that aren't polar, each in its smallest cell, at chemical potentials midway between those of the film's equilibria with its two neighbouring solids. In rev-vdW-DF2's tests of this slab with Cl, CO and an adatom, a finer k-mesh than the energies' moved an energy of adsorption by up to 0.02 eV (1.2%), and more held layers by 0.05 eV (3.8%), where the percentages are of those energies' mean size. The film is taken to be this form of the crystal, though it may grow in another, or be amorphous.", "method": "Plane-wave PAW DFT in our DFT code. rev-vdW-DF2 made the structures and vibrations, from starts that learned potentials proposed, and r²SCAN+rVV10, optB88-vdW and RPBE are single points on those structures. optB88-vdW is close kin to rev-vdW-DF2, so their agreement shows little, and RPBE has no dispersion, so it binds large fragments too weakly. A star marks what is adsorbed. Each fragment is alone in its cell on a clean face, where a film that grows is crowded and rough. Energies are electronic, with no zero-point energy unless they say so. The slab is Rh48Si48, with its lowest 48 atoms held, in a cell of 1.58 nm² by 22.5 Å, with a dipole correction. Its k-mesh is 2×2 shifted for structures and 2×2 shifted for energies, which are extrapolated from a Gaussian smearing of 0.2 eV. Each energy had a search for lower electronic states. rev-vdW-DF2's also tested for a magnet, and the other methods have spin only where it found one. Wavenumbers are with the slab held still, so by the reduced mass the stretch of a bond to one of its atoms is too low, by up to about half where that atom is much the lighter. Reactants and products are each at their lowest found, and apart, from runs that aren't among those timed here. Atoms count as bonded within 1.22 times the sum of their covalent radii plus 0.1 Å, and hollows of different stacking aren't told apart.", "search": "The learned potential PET-MAD began 18 scans and 40 guesses with the bonds half made, and refined the lowest, which it also tried at 24 other places. Another learned potential climbed from 32 copies of the lowest tops. DFT tried 3 of the lowest paths, and a lower one may exist. Moves between sites and conformers are taken to be faster than the step. One calculator jumped between all these structures, which is the likely cause of any warning on its trajectory's energy.", "known_errors": ["Against 15 barriers of small molecules on Ru, Rh, Ir and NiAl, derived from measurements (three are those of functionals that match molecular beams, one of them RPBE), the mean absolute error was 0.41 eV (46% of the mean size) in rev-vdW-DF2, 0.50 (55%) in r²SCAN+rVV10, 0.35 (39%) in optB88-vdW and 0.16 (18%) in RPBE. On average rev-vdW-DF2 put the 7 from the gas 0.56 eV (77%) too low, the 5 splittings on the surface 0.29 eV (31%) too low and the 3 recombinations 0.28 eV (22%) too high. In rev-vdW-DF2, 29 differences between them of over 0.2 eV (0.87 on average) were 58% off, and 86% had the right sign. So rev-vdW-DF2 missed our pass mark (0.2 eV and 25%, with differences under 50% off and 85% right in sign). RPBE met it. Trends between faces are barely tested. No measured case had a halogen, a precursor or a large ligand, or was on Mo or a silicide.", "No measured case had B, Si, P, a bare cluster or a C–C scission, and the error in an energy of formation grows with each atom.", "A random 162 steps were searched again on PET-MAD alone, about three times as hard and from another seed. In rev-vdW-DF2 its top was over 0.1 eV lower (about 14% of a typical barrier) in 24, and that much higher in 11. Only 10 of the lower ones were converged saddles that lead to the products, and those were at most 0.5 eV lower.", "As a test of the program alone, VASP made r²SCAN+rVV10 single points on the same structures for 1099 steps of smaller fragments without spin. Its barriers differed from our DFT code's by a mean 0.004 eV (0.6% of their mean size), and by at most 0.03."], "outcome": "The top is a saddle that was converged on DFT's forces, with a negative curvature along its mode. DFT relaxations from its two sides gave the structures before and after it. Those could stop at 0.05 eV/Å, so either may be a shelf and no true minimum.", "top_above_the_reactants_eV": {"rev-vdW-DF2": 0.67, "r²SCAN+rVV10": 0.61, "optB88-vdW": 0.64, "RPBE": 0.63, "range": "0.06 eV, 9% of their mean size (0.06 eV without RPBE)"}, "reaction_energy_eV": {"rev-vdW-DF2": -0.59, "r²SCAN+rVV10": -0.94, "optB88-vdW": -0.79, "RPBE": -1.15, "range": "0.56 eV, 65% of their mean size (0.35 eV without RPBE)", "signs": "agree"}, "rates": {"about": "By transition-state theory, at kT/h over the highest in free energy of the top and the two sides, with no tunnelling, diffusion or count of equivalent paths. Where two fragments meet, a constant is per site, and is to be multiplied by both coverages. The adsorbate's atoms vibrate harmonically on a rigid slab, with imaginary modes and those under 50 cm⁻¹ raised to that, which understates the entropy of what is loosely bound.", "°C": [200, 300, 400], "forward": {"rev-vdW-DF2_zero_point_change_to_the_top_eV": -0.06, "rev-vdW-DF2_prefactor_over_the_top_at_300_°C_per_s": "1.6e+13", "log10_rate_constant_per_s": {"rev-vdW-DF2": [6.6, 7.8, 8.7], "r²SCAN+rVV10": [7.2, 8.3, 9.1], "optB88-vdW": [6.9, 8.1, 8.9], "RPBE": [7.0, 8.2, 9.0], "range": [0.6, 0.5, 0.4], "range_without_RPBE": [0.6, 0.5, 0.4]}}, "backward": {"rev-vdW-DF2_zero_point_change_to_the_top_eV": -0.05, "rev-vdW-DF2_prefactor_over_the_top_at_300_°C_per_s": "9.0e+11", "log10_rate_constant_per_s": {"rev-vdW-DF2": [-0.9, 1.3, 2.9], "r²SCAN+rVV10": [-3.9, -1.2, 0.8], "optB88-vdW": [-2.6, -0.1, 1.7], "RPBE": [-6.4, -3.2, -1.0], "range": [5.5, 4.5, 3.9], "range_without_RPBE": [3.0, 2.5, 2.1]}}}, "in_rev-vdW-DF2": {"apart": {"ring-C6*": "C to 1 Rh (×3); C to 1 Rh and 1 Si (×2); C to 1 Si", "chain-C6*": "C to 2 Rh and 1 Si; C to 1 Rh and 1 Si; C to 1 Si"}, "along_the_path": {"before": {"eV_against_the_top_on_the_structures_mesh": -0.68, "parting_C5–C6_Å": 1.44, "bonded": "C to 1 Rh (×3); C to 1 Rh and 1 Si (×2); C to 1 Si"}, "top": {"eV_against_the_top_on_the_structures_mesh": 0.0, "parting_C5–C6_Å": 2.03, "bonded": "C to 1 Rh (×3); C to 1 Rh and 1 Si (×3)"}, "after": {"eV_against_the_top_on_the_structures_mesh": -0.55, "parting_C5–C6_Å": 3.03, "bonded": "C to 1 Rh (×2); C to 1 Rh and 1 Si (×3); C to 2 Rh"}}, "at_the_top": {"bonds_to_the_slab_Å": {"C1–Rh(s)": [2.24], "C2–Si(s)": [2.07], "C2–Rh(s)": [2.16], "C3–Si(s)": [1.9], "C3–Rh(s)": [2.31], "C4–Rh(s)": [2.16], "C5–Rh(s)": [2.06], "C6–Si(s)": [1.86], "C6–Rh(s)": [2.32]}, "own_bonds_Å": {"C1–C2": 1.44, "C2–C3": 1.48, "C3–C4": 1.42, "C4–C5": 1.32, "C1–C6": 1.32}, "bader_charge_e": -2.46, "bader_charges_e": {"C1": -0.15, "C2": -0.5, "C3": -0.63, "C4": -0.21, "C5": -0.23, "C6": -0.74}, "work_function_eV": {"clean": 4.84, "with_it": 5.03}, "d_band_centre_of_the_bonded_atoms_when_clean_eV": -2.06, "largest_move_of_a_slab_atom_Å": 0.46, "wavenumbers_cm-1": "416i 192 252 312 339 353 393 432 481 532 580 601 740 917 1051 1090 1508 1554", "structure_Å": "C1 0.00 0.00 1.26; C2 -1.19 0.81 1.26; C3 -2.41 -0.03 1.27; C4 -2.33 -1.44 1.18; C5 -1.43 -2.42 1.16; C6 0.26 -1.29 1.32; Rh(s) 1.03 -0.42 -0.68; Rh(s) -1.62 0.49 -0.84; Si(s) -1.36 2.65 0.33; Si(s) -3.92 0.53 0.28; Rh(s) -3.24 -1.93 -0.72; Rh(s) -1.17 -3.76 -0.39; Si(s) 0.98 -2.70 0.35"}}, "run_times": ["a search for a fragment's poses with the learned potential PET-MAD (102 atoms): 640 s on 16 vCPUs (AMD EPYC).", "a search for a step's saddles with the learned potential PET-MAD (102 atoms): 493 s on 16 vCPUs (Intel Xeon).", "rev-vdW-DF2 search for a saddle and its ends in our DFT code, with the learned potential PET-MAD choosing the steps (102 atoms): 945 s on 16 vCPUs (AMD EPYC).", "rev-vdW-DF2 relaxation of a slab in our DFT code (96 atoms): 34 s on 16 vCPUs (AMD EPYC).", "rev-vdW-DF2 single point on a slab in our DFT code, with a search for lower electronic states, 3 runs (96 to 102 atoms): 20 to 371 s each on 16 vCPUs (AMD EPYC, Intel Xeon).", "r²SCAN+rVV10 single point on a slab in our DFT code, with a search for lower electronic states, 2 runs (96 to 102 atoms): 98 to 232 s each on 16 vCPUs (AMD EPYC, Intel Xeon).", "optB88-vdW single point on a slab in our DFT code, with a search for lower electronic states, 2 runs (96 to 102 atoms): 34 to 67 s each on 16 vCPUs (AMD EPYC, Intel Xeon).", "RPBE single point on a slab in our DFT code, with a search for lower electronic states, 2 runs (96 to 102 atoms): 19 to 39 s each on 16 vCPUs (AMD EPYC, Intel Xeon).", "searches for saddles and their ends with a learned potential, and not DFT (102 atoms): 6 s on one shared H100.", "rev-vdW-DF2 force constants of an adsorbate by finite differences in our DFT code (102 atoms): 660 s on 16 vCPUs (AMD EPYC)."]}